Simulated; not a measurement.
{"title": "The residual resistivity of amorphous PtAl2", "composition, at.%": {"Pt": 33.3, "Al": 66.7}, "the perfect crystal": "PtAl2 (fluorite), Fm-3m (225)", "series": ["The residual resistivity of amorphous Pt–Al", "The residual resistivity of PtAl2 (fluorite) as it loses its order", "The residual resistivity of amorphous aluminides"], "method": "The Kubo–Greenwood formula, summed by our own script on the levels and velocities of plane-wave PAW DFT in VASP 6.6.1, in r²SCAN, PBEsol and LDA, all on structures that PBEsol relaxed at 400 eV on 2×2×2 k-points. Each method has one self-consistent run on each cell, on 8 other inequivalent k-points, at 400 eV, with a Gaussian smearing of 0.1 eV and the PBE PAW datasets Al and Pt. The runs have no spin, and no moments were tried. A periodic cell conducts perfectly by itself, so each one's conductivity, as a mean over directions, was summed with an added scattering rate η of 0.1 to 0.5 eV (a Lorentzian's half width), and fitted to 1/(ρ + aη) + cη. The result is the cells' mean ρ, and the extrapolation is our own. The atoms are at rest, so it leaves out phonons, as well as grain boundaries, surfaces, spin–orbit coupling and localisation beyond the cell.", "structures found by": "Three glasses of 141 atoms in a cube were quenched on the learned potential PET-MAD-XS, which has no spin, with every mass set to 40 u. Each random packing was held at 3200 K for 4 ps, cooled to 960 K at a fixed volume, in 20 ps, and then further at zero pressure. The learned potential PET-MAD relaxed its atoms, and PBEsol then relaxed those and its volume. That is a far faster quench than any real one, and a deposited film may be less dense, differently ordered, partly crystalline or of several phases.", "our tests": "We haven't tested the size of the glass's cell, or the speed of its quench.", "lab check": "This method missed its lab check on glasses. r²SCAN (or PBEsol, for one with moments) was off by a factor of 1.5 on average, where our limit for passing is 1.35, against the measured resistivities of 14 amorphous alloys of transition metals with Si, Al or N. It was too low for 12 of them, and sevenfold too low for the richest in Si. It also put two of Ti with Si in the wrong order, among three pairs that differ only in composition. All were of two elements, only one had N, and none had Cu, Ru, Rh, Ir, B, C, O or two transition metals.", "results": {"r²SCAN": {"the residual resistivity, in µΩ·cm": 163, "the same from each cell alone, µΩ·cm": [170, 176, 143], "the same from η of 0.2 to 0.6 eV, µΩ·cm": 168, "states at the Fermi level, per eV and atom": 0.26, "the perfect crystal's states there": 0.39, "energy over the perfect crystal, eV per atom": 0.207}, "PBEsol": {"the residual resistivity, in µΩ·cm": 152, "the same from each cell alone, µΩ·cm": [163, 163, 132], "the same from η of 0.2 to 0.6 eV, µΩ·cm": 156, "states at the Fermi level, per eV and atom": 0.28, "the perfect crystal's states there": 0.41, "energy over the perfect crystal, eV per atom": 0.161}, "LDA": {"the residual resistivity, in µΩ·cm": 151, "the same from each cell alone, µΩ·cm": [162, 161, 130], "the same from η of 0.2 to 0.6 eV, µΩ·cm": 155, "states at the Fermi level, per eV and atom": 0.28, "the perfect crystal's states there": 0.41, "energy over the perfect crystal, eV per atom": 0.173}}, "the methods' range, as % of their mean": 8, "each element's rough share of the states at the Fermi level within the atoms' spheres, in r²SCAN, %": {"Pt": 71, "Al": 29}, "the relaxed cells, in PBEsol": {"density, g/cm³": 8.61, "the perfect crystal's density, g/cm³": 8.07, "swelling over the perfect crystal with as many atoms, % by volume (unsure by 0.5 points or more)": -6.2, "shortest and typical distance from an atom of the first element to the nearest of the second, Å": {"Pt–Pt": [2.71, 2.91], "Pt–Al": [2.36, 2.48], "Al–Al": [2.54, 2.72]}}, "the first cell": {"vectors, Å": [[13.148, 0.0, 0.0], [0.0, 13.148, 0.0], [0.0, 0.0, 13.148]], "atoms, Å": [["Al", 8.14, 5.06, 8.13], ["Al", 5.09, 9.68, 7.16], ["Al", 10.61, 11.84, 13.14], ["Al", 3.51, 10.3, 3.73], ["Al", 10.22, 2.32, 4.31], ["Al", 7.25, 8.54, 12.98], ["Al", 8.68, 11.77, 9.42], ["Al", 5.35, 11.96, 8.73], ["Al", 0.55, 10.79, 0.46], ["Al", 12.91, 6.95, 3.81], ["Al", 8.05, 3.54, 5.7], ["Al", 5.86, 2.72, 9.96], ["Al", 11.13, 11.68, 4.66], ["Al", 12.65, 0.23, 0.53], ["Al", 2.98, 5.75, 6.25], ["Al", 7.88, 10.2, 7.06], ["Al", 0.76, 10.54, 3.22], ["Al", 8.59, 6.91, 1.73], ["Al", 9.87, 12.5, 6.99], ["Al", 2.19, 4.34, 10.44], ["Al", 5.95, 11.2, 2.61], ["Al", 10.16, 5.71, 3.77], ["Al", 5.82, 0.22, 11.09], ["Al", 7.89, 8.35, 4.91], ["Al", 3.69, 1.37, 12.43], ["Al", 12.64, 8.9, 5.81], ["Al", 5.33, 6.85, 2.13], ["Al", 10.37, 2.79, 8.97], ["Al", 7.93, 12.69, 12.62], ["Al", 8.55, 6.86, 10.16], ["Al", 3.87, 12.14, 5.86], ["Al", 7.94, 1.72, 8.49], ["Al", 5.37, 3.3, 5.28], ["Al", 11.98, 0.91, 7.49], ["Al", 11.93, 6.09, 11.11], ["Al", 5.52, 5.55, 9.03], ["Al", 8.4, 10.85, 4.07], ["Al", 1.07, 1.88, 11.61], ["Al", 3.48, 6.75, 10.95], ["Al", 13.08, 5.03, 5.83], ["Al", 10.1, 7.84, 12.34], ["Al", 10.91, 10.28, 10.85], ["Al", 2.44, 6.88, 2.41], ["Al", 7.16, 5.98, 3.82], ["Al", 13.06, 0.73, 3.33], ["Al", 0.08, 8.1, 1.18], ["Al", 10.71, 9.45, 3.02], ["Al", 6.44, 12.65, 5.04], ["Al", 6.62, 10.56, 10.85], ["Al", 1.22, 2.08, 8.66], ["Al", 4.48, 4.82, 0.41], ["Al", 8.49, 10.46, 1.39], ["Al", 4.36, 8.0, 4.95], ["Al", 10.16, 0.21, 2.59], ["Al", 6.79, 3.88, 12.42], ["Al", 12.58, 6.56, 8.04], ["Al", 2.99, 12.66, 10.17], ["Al", 4.76, 9.37, 1.04], ["Al", 10.67, 9.96, 8.11], ["Al", 4.2, 11.39, 12.3], ["Al", 2.04, 3.85, 0.89], ["Al", 6.24, 8.2, 9.29], ["Al", 11.15, 5.34, 0.4], ["Al", 4.37, 0.66, 3.23], ["Al", 1.76, 3.19, 5.72], ["Al", 3.49, 9.15, 9.58], ["Al", 12.69, 4.02, 9.59], ["Al", 1.45, 10.89, 5.83], ["Al", 0.24, 9.3, 8.7], ["Al", 2.46, 9.08, 12.31], ["Al", 3.37, 3.4, 3.55], ["Al", 6.05, 5.88, 6.35], ["Al", 5.42, 1.12, 7.18], ["Al", 9.55, 7.59, 7.6], ["Al", 3.63, 3.12, 7.79], ["Al", 9.06, 4.28, 10.86], ["Al", 1.08, 0.54, 5.93], ["Al", 0.8, 12.19, 8.47], ["Al", 10.74, 2.86, 1.88], ["Al", 13.02, 8.68, 11.55], ["Al", 5.98, 3.98, 2.5], ["Al", 5.99, 6.52, 11.72], ["Al", 1.36, 6.46, 12.63], ["Al", 2.34, 8.65, 6.91], ["Al", 2.13, 0.84, 1.61], ["Al", 13.14, 3.64, 3.4], ["Al", 10.57, 4.38, 6.61], ["Al", 10.1, 0.62, 10.81], ["Al", 12.91, 12.43, 11.1], ["Al", 7.26, 1.78, 3.77], ["Al", 2.12, 6.75, 8.78], ["Al", 5.53, 0.26, 0.8], ["Al", 11.47, 2.69, 12.2], ["Al", 7.78, 2.12, 1.15], ["Pt", 10.03, 9.49, 5.6], ["Pt", 3.37, 2.09, 10.17], ["Pt", 3.06, 10.92, 7.95], ["Pt", 1.78, 5.29, 4.13], ["Pt", 3.58, 1.56, 5.38], ["Pt", 8.51, 3.92, 3.03], ["Pt", 0.27, 4.32, 12.09], ["Pt", 9.3, 3.73, 0.07], ["Pt", 4.68, 5.57, 4.23], ["Pt", 0.25, 5.53, 1.64], ["Pt", 5.93, 10.13, 4.89], ["Pt", 4.99, 8.9, 11.61], ["Pt", 8.55, 6.08, 5.85], ["Pt", 3.73, 7.16, 0.29], ["Pt", 8.75, 10.38, 12.07], ["Pt", 11.05, 7.23, 2.04], ["Pt", 12.33, 11.25, 6.81], ["Pt", 0.03, 2.48, 1.22], ["Pt", 7.37, 12.69, 7.4], ["Pt", 4.4, 7.34, 7.63], ["Pt", 11.28, 8.04, 9.74], ["Pt", 7.67, 12.9, 2.06], ["Pt", 9.91, 1.0, 0.15], ["Pt", 7.9, 1.88, 11.1], ["Pt", 11.31, 6.75, 5.83], ["Pt", 2.95, 0.53, 7.88], ["Pt", 2.14, 12.55, 3.95], ["Pt", 8.89, 0.07, 4.77], ["Pt", 6.93, 8.75, 2.47], ["Pt", 11.96, 11.66, 2.3], ["Pt", 1.71, 8.53, 4.51], ["Pt", 11.42, 9.58, 0.3], ["Pt", 10.49, 5.32, 9.05], ["Pt", 4.64, 4.5, 11.08], ["Pt", 12.31, 1.57, 9.96], ["Pt", 12.5, 2.45, 5.49], ["Pt", 8.23, 6.15, 12.53], ["Pt", 4.22, 2.5, 1.39], ["Pt", 1.46, 10.55, 10.52], ["Pt", 11.21, 12.19, 9.22], ["Pt", 1.39, 4.55, 7.9], ["Pt", 3.75, 11.76, 1.62], ["Pt", 6.21, 3.53, 7.63], ["Pt", 9.79, 1.97, 6.72], ["Pt", 1.85, 12.69, 12.55], ["Pt", 8.54, 9.21, 9.35], ["Pt", 2.23, 9.28, 1.66]]}, "run_times": ["melting and quenching, on the learned potential PET-MAD-XS, 3 runs (141 atoms): 847 to 904 s each on 4 vCPUs (Intel Xeon).", "relaxations with the learned potential PET-MAD, and not DFT, 4 runs (141 to 207 atoms): 24 to 30 s each on 4 vCPUs (Intel Xeon).", "PBEsol relaxation, in VASP, 5 runs (141 to 207 atoms): 243 to 1,103 s each on 32 vCPUs (AMD EPYC, Intel Xeon).", "r²SCAN single point with optical matrix elements, in VASP, 6 runs (141 to 207 atoms): 600 to 2,049 s each on 32 vCPUs (AMD EPYC, Intel Xeon).", "PBEsol single point with optical matrix elements, in VASP, 6 runs (141 to 207 atoms): 301 to 1,652 s each on 32 vCPUs (AMD EPYC, Intel Xeon).", "LDA single point with optical matrix elements, in VASP, 6 runs (141 to 207 atoms): 287 to 1,551 s each on 32 vCPUs (AMD EPYC)."]}